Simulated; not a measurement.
{"formula": "Zn(IO3)2", "space_group": "P2_1", "property": "relaxed structure and formation energy", "method": {"name": "r²SCAN", "program": "our DFT code", "known_error": "On oxides and halides in our tests, it missed measured formation enthalpies by 0.07 eV per atom and volumes by 1% on average. Its competing phases and elements may have used one too. Put on one zero, their energies agreed within 0.13 meV per atom in nine of ten, but about one magnetic run in fifty ended in another state."}, "notes": ["A learned potential took the relaxation's first steps, and DFT finished it. No distortion of lower symmetry was looked for, except any that an order of spins or orbitals brings, so the crystal may be unstable against one.", "The values with spin–orbit coupling rest on a further run, with no atom moved. All the others leave it out. In our tests on six compounds, our DFT code and VASP differed by 0.01 eV per atom on average in the coupling's effect on the formation energy.", "The hull is built from a list of measured and predicted phases of these elements, in the same method. Most of those were relaxed by a learned potential and then loosely by DFT, which in a few left the potential's cell as it was.", "A label such as I1 counts that element's sites, in the structure's order.", "The formation energy is relative to hcp Zn, solid I₂ and O₂ molecules.", "Our list of phases has no other structure of this formula, so none was compared.", "The gap in r²SCAN is typically 20 to 30% too narrow, by our tests."], "values": {"formation_energy_eV_per_atom": -0.626, "energy_above_hull_meV_per_atom": 0, "cohesive_energy_eV_per_atom": 2.96, "band_gap_eV": 3.72, "gap_is_direct": false, "least_direct_gap_eV": 3.77, "density_g_per_cm3": 5.15, "volume_Å3_per_atom": 14.88, "magnetic_order": "none", "formation_energy_with_spin_orbit_eV_per_atom": -0.612, "band_gap_with_spin_orbit_eV": 3.67, "least_direct_gap_with_spin_orbit_eV": 3.67, "dimensions_of_bonding": 3, "is_polar": true, "nearest_neighbours_Å": {"I–O": 1.82, "Zn–O": 2.05}, "neighbours": {"Zn": "6 O at 2.05 to 2.15 Å [ZnO₆ octahedron, angles 82 to 97°]", "I1 and I2": "3 O at 1.82 to 1.83 Å [IO₃ trigonal pyramid]", "O1, O2, O3, O4, O5 and O6": "1 I at 1.82 to 1.83 Å and 1 Zn at 2.05 to 2.15 Å (I–O–Zn 113 to 150°)"}, "lowest_mixture_of_other_formulas": [{"formula": "I2O5", "space_group": "P2_1/c", "share_of_atoms": 0.56, "formation_energy_eV_per_atom": -0.221, "structure_is_from": "the Materials Project"}, {"formula": "Zn5I2O12", "space_group": "P1", "share_of_atoms": 0.422, "formation_energy_eV_per_atom": -0.98, "structure_is_by_analogy": true}, {"formula": "I2", "share_of_atoms": 0.018}], "energy_above_that_mixture_meV_per_atom": -88}, "measured": ["The measured optical gap is 3.9 eV, at room temperature, by optical absorption, taken here to be of the form with space group P2_1 (quoted by Liang et al., Progress in Materials Science, 2023).", "The measured bulk modulus is 21.6 GPa, fitted across three phases of the same symmetry, at room temperature, from a measured equation of state (quoted by Liang et al., Progress in Materials Science, 2023).", "Measured on Zn(IO3)2 (phase not stated): density 5.063 g/cm³ (278 K)."], "structure": {"cell": {"a": 5.493, "b": 5.176, "c": 9.42, "beta": 90.47}, "sites": [["Zn", "2a", 0.2312, 0, 0.2449], ["I", "2a", 0.2629, 0.433, 0.5669], ["I", "2a", 0.2698, 0.9139, 0.8995], ["O", "2a", 0.0129, 0.769, 0.3751], ["O", "2a", 0.0929, 0.7167, 0.776], ["O", "2a", 0.1507, 0.7902, 0.066], ["O", "2a", 0.338, 0.2219, 0.419], ["O", "2a", 0.4465, 0.2318, 0.1036], ["O", "2a", 0.4704, 0.2828, 0.6948]], "relaxed_in": "r²SCAN", "before_relaxation": {"source": "a calculated one from the Materials Project", "space_group": "P2_1", "cell": {"a": 5.494, "b": 5.096, "c": 9.422, "beta": 90.47}, "sites": [["Zn", "2a", 0.2321, 0, 0.2449], ["I", "2a", 0.2628, 0.4365, 0.567], ["I", "2a", 0.2687, 0.9196, 0.8998], ["O", "2a", 0.012, 0.7672, 0.3762], ["O", "2a", 0.0937, 0.7176, 0.7765], ["O", "2a", 0.1506, 0.7894, 0.0653], ["O", "2a", 0.3384, 0.2238, 0.4189], ["O", "2a", 0.4479, 0.2347, 0.1037], ["O", "2a", 0.4691, 0.2801, 0.694]]}}, "notes_on_the_results": {"notes": ["Through its 6 O, Zn shares corners with 6 I. Through its 3 O, each I shares corners with 3 Zn.", "The relaxed crystal is itself among the listed phases, one from the Materials Project, and the Materials Project or the COD lists a sample in its space group.", "No moments survive from a start with parallel spins.", "The band gap is indirect, from a point near k = (0.5, 0.2, −0.01) to a point near k = (0.36, 0, −0.06). At their nearest, the two edges' k-points lie 0.29 Å⁻¹ apart. The least direct gap lies at a point near k = (0.39, 0.06, 0.01). Here k is in the reciprocal axes of the conventional cell."]}, "run_times": {"relaxation_and_ground_state": ["The learned potential PET-MAD, first guess at the structure, which DFT may not use (18 atoms): 12 s on 4 vCPUs (AMD EPYC).", "Our DFT code, r²SCAN single point, 2 runs (18 atoms): 14 s (24 k-points) and 27 s (36 k-points, spin-polarised) on 4 vCPUs (AMD EPYC).", "Our DFT code, r²SCAN single point (18 atoms, 150 k-points): 16 s on 16 vCPUs (AMD EPYC).", "Our DFT code, r²SCAN relaxation (18 atoms, 36 k-points, 7 steps): 15 s on 16 vCPUs (AMD EPYC).", "Our DFT code, r²SCAN single point with band energies, 2 runs (18 atoms, 36 k-points): 11 s (bands at 41 k-points) and 19 s (bands at 91 k-points) on 16 vCPUs (AMD EPYC).", "Our DFT code, r²SCAN single point with band energies (18 atoms, 36 k-points, bands at 32 k-points): 26 s on 4 vCPUs (AMD EPYC).", "Our DFT code, r²SCAN+SOC single point with band energies (18 atoms, 24 k-points, bands at 16 k-points): 22 s on 16 vCPUs (AMD EPYC).", "Together these used 27 vCPU-minutes."]}}